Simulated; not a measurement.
{"formula": "Zn2FeTa2O8", "space_group": "C2/c", "property": "band gap", "method": {"name": "HSE06, without phonons or spin–orbit coupling, but for the values that name the coupling", "program": "dft", "known_error": "In our tests on 44 magnetic insulators of 3d metals, HSE06 missed the measured gap, mostly an edge of absorption, by 0.7 eV on average, and was usually too wide."}, "notes": ["Excitations within a partly filled d shell can absorb light far below this gap.", "That is with the moments along c, and is only an estimate, since a magnet's band edges may be other states in the two methods.", "Coordinates of k are in the reciprocal axes of the conventional cell.", "The remaining notes are on the crystal's structure and ground state.", "r²SCAN+U can choose the wrong magnetic order, or give one to a crystal that really has none."], "structure": {"cell": {"a": 19.196, "b": 5.923, "c": 5.203, "beta": 89.15}, "sites": [["Zn", "8f", 0.2204, 0.1527, 0.263], ["Fe", "4e", 0, 0.1481, 0.25], ["Ta", "8f", 0.1162, 0.3406, 0.7666], ["O", "8f", 0.0596, 0.1276, 0.9194], ["O", "8f", 0.0715, 0.3886, 0.4345], ["O", "8f", 0.1808, 0.3979, 0.0629], ["O", "8f", 0.1932, 0.1456, 0.6347]], "relaxed_in": "r²SCAN+U (U = 2.5 eV on Fe)", "starting_structure": "a calculated one from the Materials Project"}, "values": {"band_gap_eV": 3.14, "gap_type": "indirect", "valence_top_at": "zone-boundary point k = (0.5, 0.5, 0)", "conduction_bottom_at": "zone-boundary point k = (0, 0, 0.5)", "least_direct_gap_eV": 3.19, "least_direct_gap_at": "zone-boundary point k = (0, 0, 0.5)", "band_gap_with_spin_orbit_eV": 3.12, "sizes_of_the_largest_moments_within_atomic_spheres_μB": {"Fe": 3.45}}, "ground_state": {"method": "r²SCAN+U", "program": "dft", "energy_above_hull_meV_per_atom": 13, "band_gap_eV": 2.59, "band_gap_with_spin_orbit_eV": 2.57, "magnetic_order": "antiferromagnetic"}, "notes_on_the_results": {"notes": ["The gap with spin–orbit coupling is HSE06's, less the 0.02 eV that the coupling takes from the gap in r²SCAN+U on this structure."]}, "run_times": {"this_property": ["HSE06 single point with band energies (26 atoms, 24 k-points, bands at 3 k-points, spin-polarised): 1.9 min on 16 vCPUs (AMD EPYC)."]}}